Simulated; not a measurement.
{"formula": "Rb2S", "space_group": "Fm-3m", "property": "effective masses", "method": {"name": "r²SCAN+rVV10 without spin–orbit coupling or phonons, as the bare bands' conductivity masses, averaged over each edge's carriers at 300 K", "program": "The DFT code and BoltzTraP2 26.3.1", "known_error": "We have no test on bands as narrow as its holes', whose masses depend strongly on the functional, and whose real carriers often hop as small polarons, while in our tests the electrons' masses of 12 semiconductors were 8% off HSE06's."}, "notes": ["The distance to the next band is the least at one k-point, among the states within 0.1 eV of the edge.", "Spin–orbit coupling splits a degenerate valence top, and in our tests on nine cubic crystals made the holes' density-of-states mass 1.8 times lighter.", "The remaining notes are on the crystal's structure and ground state.", "The gap in r²SCAN+rVV10 is typically 20 to 30% too narrow, by our tests."], "structure": {"cell": {"a": 7.707}, "sites": [["Rb", "8c", 0.25, 0.25, 0.25], ["S", "4a", 0, 0, 0]], "relaxed_in": "r²SCAN+rVV10", "starting_structure": "a measured one from the Crystallography Open Database"}, "values": {"electron_mass_mₑ": 0.36, "electron_density_of_states_mass_mₑ": 0.36, "effective_density_of_conduction_states_at_300_K_per_cm3": 5.3e+18, "conduction_bottom_at": "Γ", "distance_to_the_next_conduction_band_eV": 2.73, "hole_mass_mₑ": 4.5, "hole_density_of_states_mass_mₑ": 17, "effective_density_of_valence_states_at_300_K_per_cm3": 1.8e+21, "valence_top_at": "X", "distance_to_the_next_valence_band_eV": 0.0}, "ground_state": {"method": "r²SCAN+rVV10", "program": "dft", "energy_above_hull_meV_per_atom": 0, "magnetic_order": "none"}, "notes_on_the_results": {"notes": ["Two bands meet at the valence top."]}, "run_times": {"this_property": ["r²SCAN+rVV10 single point with band energies, 6 runs (3 atoms, 5×5×5 k-mesh): from 4 s (bands at 22 k-points) to 11 s (bands at 320 k-points) on 4 vCPUs (AMD EPYC), summing to 40 s.", "BoltzTraP2, band interpolation and Boltzmann transport (3 atoms, 4 bands, 238 irreducible k-points): 11 s on 4 vCPUs (Intel Xeon).", "Together these used 3.4 vCPU-minutes."]}}